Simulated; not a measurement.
{"formula": "Ti4Co2Ge5", "space_group": "Ibam", "property": "relaxed structure and formation energy", "method": {"name": "r²SCAN", "program": "dft", "known_error": "On magnetic metals in our tests, it missed measured formation enthalpies by 0.08 eV per atom and volumes by 2% on average. Its competing phases and elements may have used any of our builds. Put on one zero, their energies agreed within 0.13 meV per atom in nine of ten, but about one magnetic run in fifty ended in another state."}, "notes": ["A learned potential took the relaxation's first steps, and DFT finished it. No distortion of lower symmetry was looked for, except any that an order of spins or orbitals brings, so the crystal may be unstable against one.", "The hull is built from a list of measured and predicted phases of these elements, in the same method. Most of those were relaxed by a learned potential and then loosely by DFT, which in a few left the potential's cell as it was.", "In our tests the cohesive energies of 22 transition metals missed by 0.4 eV per atom on average, and a compound carries its elements' errors in proportion.", "The states at the Fermi level are averaged over about 0.1 eV.", "A label such as Ti1 counts that element's sites, in the structure's order.", "The formation energy is relative to ω-Ti (lower in r²SCAN than its usual form), ferromagnetic fcc Co (lower in r²SCAN than its usual form) and diamond Ge.", "Our list of phases has no other structure of this formula, so none was compared.", "r²SCAN puts the magnetic metals Cr, Fe and Co too low in energy beside many of their compounds, so one that has been made can seem unstable, most of all where that element is among its competing phases. In our tests, the formation energies of CoSb, Co₂P, Zr₂Co, HfCo₂, FeGe, FeSi and Cr₃Si lay about 0.1 to 0.2 eV per atom above measured ones, but those of Pt's alloys with Cr or Fe (CrPt₃, FePt, FePt₃ and Fe₃Pt) lay about as far below.", "r²SCAN can give a metal moments that are too large, or that the real one lacks, and can choose the wrong order."], "caution": "Some of these results are doubtful; see the notes after them.", "structure": {"cell": {"a": 7.747, "b": 16.171, "c": 5.102}, "sites": [["Ti", "8j", 0.0962, 0.1428, 0], ["Ti", "8j", 0.2226, 0.4421, 0], ["Co", "8g", 0, 0.2951, 0.25], ["Ge", "4a", 0, 0, 0.25], ["Ge", "8j", 0.1006, 0.5878, 0], ["Ge", "8j", 0.2088, 0.7871, 0]], "relaxed_in": "r²SCAN", "before_relaxation": {"source": "a calculated one from the Alexandria database", "space_group": "Ibam", "cell": {"a": 7.791, "b": 16.228, "c": 5.112}, "sites": [["Ti", "8j", 0.0963, 0.1419, 0], ["Ti", "8j", 0.2275, 0.4404, 0], ["Co", "8g", 0, 0.2965, 0.25], ["Ge", "4a", 0, 0, 0.25], ["Ge", "8j", 0.0989, 0.5856, 0], ["Ge", "8j", 0.2089, 0.7857, 0]]}}, "values": {"formation_energy_eV_per_atom": -0.459, "energy_above_hull_meV_per_atom": 95, "cohesive_energy_eV_per_atom": 4.79, "band_gap_eV": 0.0, "states_at_fermi_level_per_eV_per_atom": 0.61, "unenhanced_sommerfeld_coefficient_mJ_per_K2_per_mol_of_atoms": 1.44, "density_g_per_cm3": 6.99, "volume_Å3_per_atom": 14.53, "magnetic_order": "ferrimagnetic", "kind_of_order_is_decided_in_this_method": false, "net_moment_μB_per_formula_unit": 1.29, "dimensions_of_bonding": 3, "is_polar": false, "nearest_neighbours_Å": {"Co–Ge": 2.41, "Ti–Ge": 2.51, "Ge–Ge": 2.55}, "neighbours": {"Ti1": "7 Ge at 2.51 to 2.92 Å, 2 Co at 2.87 Å and 5 Ti (2 at 2.95, 1 at 3.20 and 2 at 3.22 Å)", "Ti2": "7 Ge at 2.54 to 2.76 Å, 5 Ti (2 at 3.16, 1 at 3.20 and 2 at 3.22 Å) and 2 Co at 3.20 Å", "Co": "6 Ge (2 at 2.41, 2 at 2.45 and 2 at 2.59 Å), 2 Co at 2.55 Å and 2 Ti at 2.87 Å", "Ge1": "2 Ge at 2.55 Å and 8 Ti (4 at 2.67 and 4 at 2.74 Å)", "Ge2": "2 Co at 2.41 Å and 5 Ti at 2.51 to 2.76 Å", "Ge3": "4 Co (2 at 2.45 and 2 at 2.59 Å), 5 Ti at 2.56 to 2.92 Å and 2 Ge at 2.89 Å"}, "lowest_mixture_of_other_formulas": [{"formula": "TiCoGe", "space_group": "Ima2", "share_of_atoms": 0.545, "formation_energy_eV_per_atom": -0.574, "structure_is_by_analogy": true}, {"formula": "Ti5Ge4", "space_group": "Pnma", "share_of_atoms": 0.327, "formation_energy_eV_per_atom": -0.737, "structure_is_from": "the Materials Project"}, {"formula": "Ge", "share_of_atoms": 0.127}], "energy_above_that_mixture_meV_per_atom": 95}, "notes_on_the_results": {"notes": ["The magnetic order is undecided, since the lowest states are too close to rank with confidence.", "In its magnetic order, a distortion strains the crystal by up to 0.3% and shifts atoms by up to 0.03 Å, which is averaged out in the structure that is given."]}, "run_times": {"relaxation_and_ground_state": ["The learned potential PET-OMat, first guess at the structure, which DFT may not use (22 atoms): 8 s on 4 vCPUs (Intel Xeon).", "r²SCAN single point, 2 runs (22 atoms): 14 s (135 k-points, light settings) and 16 s (36 k-points, spin-polarised) on 4 vCPUs (AMD EPYC).", "r²SCAN single point, 28 runs (spin-polarised): from 9 s (22 atoms, 144 k-points, light settings) to 6.0 min (88 atoms, 120 k-points) on 16 vCPUs, summing to 35 min.", "r²SCAN relaxation, 10 runs (spin-polarised): from 58 s (22 atoms, 135 k-points, 6 steps) to 4.1 min (44 atoms, 64 k-points, 5 steps) on 16 vCPUs, summing to 22 min.", "r²SCAN relaxation, out of memory (88 atoms, 40 k-points, spin-polarised): 10 s on 32 vCPUs (AMD EPYC).", "r²SCAN single point, out of memory (88 atoms, 80 k-points, spin-polarised): 4 s on 32 vCPUs (AMD EPYC).", "r²SCAN single point with band energies (22 atoms, 480 k-points, bands at 219 k-points, spin-polarised): 6.1 min on 16 vCPUs (Intel Xeon).", "Together these used 17 vCPU-hours."]}}